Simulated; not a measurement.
{"fragment": "Al(C2H5)(acac)", "formula": "AlC7H12O2", "abbreviations": {"acac": "acetylacetonate, C5H7O2"}, "face": "θ-CuAl₂(001)", "about": "Part of a network of reactions for the thermal atomic layer deposition of CuAl2 on itself. The slab was cut from the crystal at rev-vdW-DF2's lattice (a = 6.044, c = 4.870 Å), and is 7.1 Å thick, with its lowest 55% of atoms held and Al outermost. In rev-vdW-DF2 it had the lowest surface energy of 29 endings of 9 low-index faces that aren't polar, each in its smallest cell, at chemical potentials midway between those of the film's equilibria with its two neighbouring solids. In rev-vdW-DF2's tests of this slab with Cl, CO and an adatom, a finer k-mesh than the energies' moved an energy of adsorption by up to 0.07 eV (5.8%), a wider cell (where the site was the same) by 0.02 eV (1.8%), and more held layers by 0.10 eV (8.0%), where the percentages are of those energies' mean size. The film is taken to be this form of the crystal, though it may grow in another, or be amorphous.", "method": "Plane-wave PAW DFT. rev-vdW-DF2 made the structures and vibrations, from starts that learned potentials proposed, and r²SCAN+rVV10, optB88-vdW and RPBE are single points on those structures. optB88-vdW is close kin to rev-vdW-DF2, so their agreement shows little, and RPBE has no dispersion, so it binds large fragments too weakly. A star marks what is adsorbed. Each fragment is alone in its cell on a clean face, where a film that grows is crowded and rough. Energies are electronic, with no zero-point energy unless they say so. The slab is Al80Cu30, with its lowest 60 atoms held, in a cell of 1.83 nm² by 25 Å, with a dipole correction. Its k-mesh is 2×2 shifted for structures and 3×3 for energies, which are extrapolated from a Gaussian smearing of 0.2 eV. Each energy had a search for lower electronic states. rev-vdW-DF2's also tested for a magnet, and the other methods have spin only where it found one. Free molecules and solids were relaxed in rev-vdW-DF2 too, in cells and meshes of their own, and each method has one cutoff for them and the slab. Atoms count as bonded within 1.22 times the sum of their covalent radii plus 0.1 Å, and hollows of different stacking aren't told apart. Wavenumbers are with the slab held still, so by the reduced mass the stretch of a bond to one of its atoms is too low, by up to about half where that atom is much the lighter.", "search": "The learned potential PET-MAD relaxed 112 starts, which were made by docking it at random sites. It then tried 96 changes to the lowest. Another learned potential relaxed 144 more starts. DFT relaxed 4 of the proposed structures.", "known_errors": ["Against 9 binding energies of H, O and small molecules on Ru, Rh and Ir, derived from measurements, the mean absolute error was 0.33 eV (29% of the mean size) in rev-vdW-DF2, 0.49 (43%) in r²SCAN+rVV10, 0.33 (29%) in optB88-vdW and 0.29 (25%) in RPBE. In rev-vdW-DF2, all of them were too strong. RPBE's error is mostly that of NH₃ and two alkanes, which it binds too weakly or not at all. In rev-vdW-DF2, 7 differences between them of over 0.2 eV (0.61 on average) were 25% off, and 100% had the right sign. So rev-vdW-DF2 missed our pass mark (0.2 eV and 25%, with differences under 50% off and 85% right in sign). Trends between faces are barely tested. No measured case had a halogen, a precursor or a large ligand, or was on Mo or a compound.", "In all 26 whole reactions that were checked against tabulated enthalpies (of metal halides, carbonyls and RuO₄), all four methods put the way from the gaseous precursor to the film too far uphill, by a mean 1.6 to 1.9 eV a molecule (47% to 57% of the mean size). Their spread doesn't show this error, and how it's shared among the steps is unknown.", "A random 75 early fragments were searched again, about three times as hard and from another seed. In rev-vdW-DF2 that found a state over 0.1 eV lower (3% of a mean formation energy) in 6 of them, by at most 0.8 eV. The larger ones among them had had about 50 to 65 starts on PET-MAD, where later ones have 112."], "first_starts_that_became_something_else_on_PET-MAD": {"Al(acac)* + C2H5*": 2, "AlO(CH3CCHC(CH3)O)(C2H5)*": 1, "Al(CH3C(O)CH(CH3)CHC(CH3)O)* + H*": 1}, "formation_energy_eV": {"reaction": "Al(solid) + 7 CH4(g) + 2 H2O(g) → Al(C2H5)(acac)* + 10 H2(g)", "rev-vdW-DF2": 3.13, "r²SCAN+rVV10": 3.81, "optB88-vdW": 2.63, "RPBE": 5.76, "range": "3.13 eV, 82% of their mean size (1.18 eV without RPBE)", "signs": "agree"}, "in_rev-vdW-DF2": {"bonded": "Al to 3 Al; O to 1 Al (×2); C to 1 Al", "bonds_to_the_slab_Å": {"Al1–Al(s)": [2.67, 2.87, 3.04], "O14–Al(s)": [1.91], "C17–Al(s)": [2.17], "O22–Al(s)": [1.86]}, "own_bonds_Å": {"Al1–C2": 1.96, "C2–C5": 1.54, "C9–C13": 1.49, "Al1–O14": 1.86, "C13–O14": 1.41, "C13–C15": 1.35, "C15–C17": 1.48, "C17–C18": 1.52, "Al1–O22": 1.84, "C17–O22": 1.5}, "bader_charge_e": "not given, as its basins were doubtful", "work_function_eV": {"clean": 4.06, "with_it": 3.76}, "largest_move_of_a_slab_atom_Å": 0.62, "poses_and_their_eV_above_it_on_the_structures_mesh": [["Al to 3 Al; O to 1 Al (×2); C to 1 Al", 0.0], ["Al to 3 Al; C to 1 Al; O to 1 Al (×2)", 0.0], ["Al to 3 Al and 1 Cu; O to 1 Al (×2); C to 1 Al", 0.19], ["Al to 3 Al and 1 Cu; C to 1 Al; O to 2 Al; O to 1 Al", 0.39]], "structure_Å": "Al1 0.00 0.00 2.25; C2 -0.48 -0.75 4.00; H3 -1.55 -0.58 4.20; H4 0.07 -0.18 4.77; C5 -0.15 -2.25 4.11; H6 -0.39 -2.65 5.10; H7 0.92 -2.44 3.93; H8 -0.72 -2.84 3.37; C9 0.53 3.74 3.50; H10 -0.19 3.44 4.28; H11 1.36 4.29 3.98; H12 0.00 4.43 2.82; C13 1.02 2.54 2.76; O14 -0.01 1.86 2.09; C15 2.28 2.06 2.80; H16 3.00 2.66 3.37; C17 2.86 0.82 2.23; C18 3.77 0.12 3.23; H19 4.22 -0.78 2.78; H20 3.22 -0.19 4.13; H21 4.59 0.79 3.54; O22 1.80 -0.15 1.85; Al(s) -1.17 -0.76 -0.03; Al(s) 2.02 -0.66 0.07; Al(s) -0.27 1.99 0.20; Al(s) 3.92 1.45 0.44"}, "run_times": ["a search for a fragment's poses with the learned potential PET-MAD (132 atoms): 1,146 s on 16 vCPUs (Intel Xeon).", "relaxations with a learned potential, and not DFT (132 atoms): 36 s on one shared H100.", "rev-vdW-DF2 relaxation of a slab, 5 runs (110 to 132 atoms): 31 to 338 s each on 16 vCPUs (AMD EPYC).", "rev-vdW-DF2 single point on a slab, with a search for lower electronic states, 3 runs (110 to 132 atoms): 31 to 421 s each on 16 vCPUs (AMD EPYC).", "r²SCAN+rVV10 single point on a slab, with a search for lower electronic states, 2 runs (110 to 132 atoms): 165 to 300 s each on 16 vCPUs (AMD EPYC).", "optB88-vdW single point on a slab, with a search for lower electronic states, 2 runs (110 to 132 atoms): 66 to 154 s each on 16 vCPUs (AMD EPYC).", "RPBE single point on a slab, with a search for lower electronic states, 2 runs (110 to 132 atoms): 41 to 138 s each on 16 vCPUs (AMD EPYC, Intel Xeon).", "rev-vdW-DF2 force constants of an adsorbate by finite differences in the DFT code, 4 runs (132 atoms): 1,017 to 1,243 s each on 16 vCPUs (AMD EPYC)."]}